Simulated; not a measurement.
{"series": "Wet etching of Sn(CH₃)₂(OH)–OSn(OH)₂CH₃, with 3 further water molecules", "what_changes": "the etchant", "about": "These values are gathered from the members' own records, and the series may have further members that aren't given here. A pair of members is compared in the methods that have both. The methods disagree on it if two put it in opposite orders, each by more than any stated margin, and it's otherwise too close to tell if one is within that margin. Signs are counted likewise. A percentage is null where the mean size is within the margin. Agreement between methods doesn't show that they're right.", "quantities": [{"quantity": "the free-energy barrier at 25 °C, in kJ/mol, as the largest rise from the separate reactants, their complex or an intermediate", "methods_and_checks": ["Each cluster is a free molecule, whose name gives the bond that breaks after a dash, or as atoms 1 and 2 of its SMILES, and one step's rate isn't a film's etch rate. The functionals' values are def2-TZVPD single points by PySCF 2.15.1, in SMD water unless another continuum is named, on B3LYP-D4's structures, which a learned potential proposed, and with B3LYP-D4's vibrations. Any CCSD(T) is Psi4 1.11's DLPNO, with MP2's correction to the basis limit and ωB97M-V's solvation. The separate reactants are the cluster alone, and the etchant with its waters, each at 1 mol/L but for water, which is pure. Every method's barrier is along the path whose top is the lowest found by ωB97M-V, though it may start from a minimum beside that path, and every method's highest free energy is on that same path, which needn't be the lowest by the other methods. These calculations missed their check against measurements. ωB97M-V's barriers are 13 kJ/mol (17%) off on average for molecules in water, and order 49 of 53 clearly different pairs rightly, but its differences are about as far off as the measured ones are large. Against films' etch rates it's 27 kJ/mol (30%) off for Si, Ge and their compounds, and 44 (54%) too low for metals' oxides. It orders only 24 of 35 clear pairs of films rightly, and wrongly makes nitride faster than silica in dilute HF, and Ge slower than Si in H₂O₂.", "A metal starts with at most four neighbours here, fewer than it has in many solids, and so may react far more easily than its film. Its levels include its uptake of water, which is taken to be fast, so they aren't like for like with a nonmetal's. It can take up only the case's own few waters, which it shares with any second metal, so it may still have too few.", {"for": ["OH⁻", "H₃O⁺ (hydrolysis)"], "about": "Water's own path also runs in such a bath, so a barrier above water's doesn't mean that this etchant slows the step."}, {"for": ["HF with H₃O⁺", "HCl"], "about": "The etchant's parts start together, and the cost of bringing them together from a dilute bath is left out."}], "members": [{"member": "water", "note": "Hydrolysis. Its record lists a doubt.", "ωB97M-V": 26.3, "PBE0-D3(BJ)": 18.7, "r²SCAN-D4": 27.6, "LC-ωPBE-D3(BJ)": 21.9, "ωB97M-V in C-PCM": 39.8}, {"member": "OH⁻", "note": "Hydrolysis. Its record lists a doubt.", "ωB97M-V": 16.0, "PBE0-D3(BJ)": 11.0, "r²SCAN-D4": 15.3, "LC-ωPBE-D3(BJ)": 13.9, "ωB97M-V in C-PCM": 18.6}, {"member": "H₃O⁺ (hydrolysis)", "note": "Hydrolysis. Its record lists a doubt.", "ωB97M-V": 31.6, "PBE0-D3(BJ)": 35.1, "r²SCAN-D4": 34.8, "LC-ωPBE-D3(BJ)": 33.0, "ωB97M-V in C-PCM": 40.7}, {"member": "HF", "note": "Binding first.", "ωB97M-V": 28.6, "PBE0-D3(BJ)": 30.0, "r²SCAN-D4": 31.5, "LC-ωPBE-D3(BJ)": 27.4, "ωB97M-V in C-PCM": 34.7}, {"member": "F⁻", "note": "Binding first. Its record lists a doubt.", "ωB97M-V": 26.2, "PBE0-D3(BJ)": 31.2, "r²SCAN-D4": 27.8, "LC-ωPBE-D3(BJ)": 26.9, "ωB97M-V in C-PCM": 36.1}, {"member": "HF₂⁻", "note": "Binding first.", "ωB97M-V": 43.3, "PBE0-D3(BJ)": 38.0, "r²SCAN-D4": 37.9, "LC-ωPBE-D3(BJ)": 41.4, "ωB97M-V in C-PCM": 44.0}, {"member": "HF with H₃O⁺", "note": "Binding first. Its zero leaves out the coming together of HF and H₃O⁺ from a dilute bath, whose free energy is +21 kJ/mol by ωB97M-V at 1 mol/L, from three waters round each. Its record lists a doubt.", "ωB97M-V": 31.7, "PBE0-D3(BJ)": 43.4, "r²SCAN-D4": 36.7, "LC-ωPBE-D3(BJ)": 36.6, "ωB97M-V in C-PCM": 25.9}, {"member": "H₃PO₄", "note": "Binding first. Its record lists a doubt.", "ωB97M-V": 31.8, "PBE0-D3(BJ)": 30.8, "r²SCAN-D4": 27.4, "LC-ωPBE-D3(BJ)": 30.7, "ωB97M-V in C-PCM": 37.1}, {"member": "HCl", "note": "Binding first. Its zero leaves out the coming together of Cl⁻ and H₃O⁺ from a dilute bath, whose free energy is +22 kJ/mol by ωB97M-V at 1 mol/L, from three waters round each. Its record lists a doubt.", "ωB97M-V": 22.5, "PBE0-D3(BJ)": 19.9, "r²SCAN-D4": 23.4, "LC-ωPBE-D3(BJ)": 24.1, "ωB97M-V in C-PCM": 31.0}, {"member": "H₂O₂, keeping its O–O bond", "note": "Binding first. Its record lists a doubt.", "ωB97M-V": 22.0, "PBE0-D3(BJ)": 19.9, "r²SCAN-D4": 22.4, "LC-ωPBE-D3(BJ)": 20.0, "ωB97M-V in C-PCM": 28.5}], "agreement": {"margin": 4.0, "all methods": {"on_each_member's_sign": {"agree": 10, "disagree": 0}, "on_each_pair's_order": {"agree": 20, "disagree": 8, "too_close_to_tell": 17}}, "PBE0-D3(BJ) against ωB97M-V": {"on_each_member's_sign": {"agree": 10, "disagree": 0}, "on_each_pair's_order": {"agree": 28, "disagree": 1, "too_close_to_tell": 16}, "mean_difference": -0.2, "mean_absolute_difference_as_percent_of_the_mean_size": 16.1, "mean_absolute_difference_in_changes_between_members_as_percent_of_their_mean_size": 79.6}, "r²SCAN-D4 against ωB97M-V": {"on_each_member's_sign": {"agree": 10, "disagree": 0}, "on_each_pair's_order": {"agree": 28, "disagree": 0, "too_close_to_tell": 17}, "mean_difference": 0.48, "mean_absolute_difference_as_percent_of_the_mean_size": 9.2, "mean_absolute_difference_in_changes_between_members_as_percent_of_their_mean_size": 44.6}, "LC-ωPBE-D3(BJ) against ωB97M-V": {"on_each_member's_sign": {"agree": 10, "disagree": 0}, "on_each_pair's_order": {"agree": 30, "disagree": 0, "too_close_to_tell": 15}, "mean_difference": -0.41, "mean_absolute_difference_as_percent_of_the_mean_size": 7.6, "mean_absolute_difference_in_changes_between_members_as_percent_of_their_mean_size": 35.5}, "ωB97M-V in C-PCM against ωB97M-V": {"on_each_member's_sign": {"agree": 10, "disagree": 0}, "on_each_pair's_order": {"agree": 24, "disagree": 3, "too_close_to_tell": 18}, "mean_difference": 5.64, "mean_absolute_difference_as_percent_of_the_mean_size": 24.3, "mean_absolute_difference_in_changes_between_members_as_percent_of_their_mean_size": 74.1}}}, {"quantity": "the path's highest free energy above the separate reactants at 25 °C, in kJ/mol", "methods_and_checks": ["Each cluster is a free molecule, whose name gives the bond that breaks after a dash, or as atoms 1 and 2 of its SMILES, and one step's rate isn't a film's etch rate. The functionals' values are def2-TZVPD single points by PySCF 2.15.1, in SMD water unless another continuum is named, on B3LYP-D4's structures, which a learned potential proposed, and with B3LYP-D4's vibrations. Any CCSD(T) is Psi4 1.11's DLPNO, with MP2's correction to the basis limit and ωB97M-V's solvation. The separate reactants are the cluster alone, and the etchant with its waters, each at 1 mol/L but for water, which is pure. Every method's barrier is along the path whose top is the lowest found by ωB97M-V, though it may start from a minimum beside that path, and every method's highest free energy is on that same path, which needn't be the lowest by the other methods. These calculations missed their check against measurements. ωB97M-V's barriers are 13 kJ/mol (17%) off on average for molecules in water, and order 49 of 53 clearly different pairs rightly, but its differences are about as far off as the measured ones are large. Against films' etch rates it's 27 kJ/mol (30%) off for Si, Ge and their compounds, and 44 (54%) too low for metals' oxides. It orders only 24 of 35 clear pairs of films rightly, and wrongly makes nitride faster than silica in dilute HF, and Ge slower than Si in H₂O₂.", "A metal starts with at most four neighbours here, fewer than it has in many solids, and so may react far more easily than its film. Its levels include its uptake of water, which is taken to be fast, so they aren't like for like with a nonmetal's. It can take up only the case's own few waters, which it shares with any second metal, so it may still have too few.", {"for": ["OH⁻", "H₃O⁺ (hydrolysis)"], "about": "Water's own path also runs in such a bath, so a barrier above water's doesn't mean that this etchant slows the step."}, {"for": ["HF with H₃O⁺", "HCl"], "about": "The etchant's parts start together, and the cost of bringing them together from a dilute bath is left out."}], "members": [{"member": "water", "ωB97M-V": 21.8, "PBE0-D3(BJ)": 18.7, "r²SCAN-D4": 16.4, "LC-ωPBE-D3(BJ)": 21.9, "ωB97M-V in C-PCM": 25.0}, {"member": "OH⁻", "ωB97M-V": -17.3, "PBE0-D3(BJ)": -6.5, "r²SCAN-D4": -19.6, "LC-ωPBE-D3(BJ)": -9.1, "ωB97M-V in C-PCM": -26.8}, {"member": "H₃O⁺ (hydrolysis)", "ωB97M-V": 0.3, "PBE0-D3(BJ)": 3.9, "r²SCAN-D4": 1.4, "LC-ωPBE-D3(BJ)": 5.3, "ωB97M-V in C-PCM": -1.5}, {"member": "HF", "ωB97M-V": -0.1, "PBE0-D3(BJ)": 5.4, "r²SCAN-D4": -10.4, "LC-ωPBE-D3(BJ)": 1.1, "ωB97M-V in C-PCM": -6.3}, {"member": "F⁻", "ωB97M-V": 16.2, "PBE0-D3(BJ)": 31.2, "r²SCAN-D4": 11.5, "LC-ωPBE-D3(BJ)": 26.5, "ωB97M-V in C-PCM": 10.3}, {"member": "HF₂⁻", "ωB97M-V": 21.7, "PBE0-D3(BJ)": 26.8, "r²SCAN-D4": 8.3, "LC-ωPBE-D3(BJ)": 25.8, "ωB97M-V in C-PCM": 13.7}, {"member": "HF with H₃O⁺", "ωB97M-V": -49.1, "PBE0-D3(BJ)": -22.3, "r²SCAN-D4": -40.0, "LC-ωPBE-D3(BJ)": -32.8, "ωB97M-V in C-PCM": -64.9}, {"member": "H₃PO₄", "ωB97M-V": -16.3, "PBE0-D3(BJ)": -5.7, "r²SCAN-D4": -24.8, "LC-ωPBE-D3(BJ)": -14.9, "ωB97M-V in C-PCM": -7.8}, {"member": "HCl", "ωB97M-V": -31.2, "PBE0-D3(BJ)": -22.1, "r²SCAN-D4": -27.1, "LC-ωPBE-D3(BJ)": -23.7, "ωB97M-V in C-PCM": -41.0}, {"member": "H₂O₂, keeping its O–O bond", "ωB97M-V": 13.7, "PBE0-D3(BJ)": 17.4, "r²SCAN-D4": 0.3, "LC-ωPBE-D3(BJ)": 16.9, "ωB97M-V in C-PCM": 11.2}], "agreement": {"margin": 4.0, "all methods": {"on_each_member's_sign": {"agree": 7, "disagree": 1, "too_close_to_tell": 2}, "on_each_pair's_order": {"agree": 33, "disagree": 4, "too_close_to_tell": 8}}, "PBE0-D3(BJ) against ωB97M-V": {"on_each_member's_sign": {"agree": 8, "disagree": 0, "too_close_to_tell": 2}, "on_each_pair's_order": {"agree": 37, "disagree": 2, "too_close_to_tell": 6}, "mean_difference": 8.71, "mean_absolute_difference_as_percent_of_the_mean_size": 49.7, "mean_absolute_difference_in_changes_between_members_as_percent_of_their_mean_size": 31.9}, "r²SCAN-D4 against ωB97M-V": {"on_each_member's_sign": {"agree": 7, "disagree": 0, "too_close_to_tell": 3}, "on_each_pair's_order": {"agree": 38, "disagree": 0, "too_close_to_tell": 7}, "mean_difference": -4.37, "mean_absolute_difference_as_percent_of_the_mean_size": 38.5, "mean_absolute_difference_in_changes_between_members_as_percent_of_their_mean_size": 31.7}, "LC-ωPBE-D3(BJ) against ωB97M-V": {"on_each_member's_sign": {"agree": 8, "disagree": 0, "too_close_to_tell": 2}, "on_each_pair's_order": {"agree": 39, "disagree": 1, "too_close_to_tell": 5}, "mean_difference": 5.73, "mean_absolute_difference_as_percent_of_the_mean_size": 30.5, "mean_absolute_difference_in_changes_between_members_as_percent_of_their_mean_size": 20.3}, "ωB97M-V in C-PCM against ωB97M-V": {"on_each_member's_sign": {"agree": 8, "disagree": 0, "too_close_to_tell": 2}, "on_each_pair's_order": {"agree": 38, "disagree": 0, "too_close_to_tell": 7}, "mean_difference": -4.78, "mean_absolute_difference_as_percent_of_the_mean_size": 37.9, "mean_absolute_difference_in_changes_between_members_as_percent_of_their_mean_size": 28.8}}}, {"quantity": "the free energy of the whole reaction with the neutral reagent, between separate molecules with no explicit water at 25 °C, in kJ/mol", "methods_and_checks": ["Each cluster is a free molecule, whose name gives the bond that breaks after a dash, or as atoms 1 and 2 of its SMILES, and one step's rate isn't a film's etch rate. The functionals' values are def2-TZVPD single points by PySCF 2.15.1, in SMD water unless another continuum is named, on B3LYP-D4's structures, which a learned potential proposed, and with B3LYP-D4's vibrations. Any CCSD(T) is Psi4 1.11's DLPNO, with MP2's correction to the basis limit and ωB97M-V's solvation. The separate reactants are the cluster alone, and the etchant with its waters, each at 1 mol/L but for water, which is pure.", "Against eight measured equilibria, ωB97M-V's net reactions are 28 kJ/mol (109%) too favourable for the four in which HF replaces a borate's OH, and 6 (47%) off on average for the rest.", {"for": ["HF"], "about": "Against the NBS tables (Wagman et al., J. Phys. Chem. Ref. Data 11, Suppl. 2, 1982), ωB97M-V in SMD hydrates a lone HF 14 kJ/mol (43%) too weakly, and a water 4 kJ/mol (16%) too strongly, which by itself makes the side with HF too high."}], "members": [{"member": "water", "ωB97M-V": -6.6, "PBE0-D3(BJ)": -5.0, "r²SCAN-D4": -4.5, "LC-ωPBE-D3(BJ)": -5.6, "CCSD(T)": -1.6, "ωB97M-V in C-PCM": -3.3}, {"member": "HF", "ωB97M-V": -50.5, "PBE0-D3(BJ)": -47.9, "r²SCAN-D4": -50.7, "LC-ωPBE-D3(BJ)": -50.4, "CCSD(T)": -41.8, "ωB97M-V in C-PCM": -45.0}, {"member": "H₃PO₄", "ωB97M-V": -44.8, "PBE0-D3(BJ)": -47.7, "r²SCAN-D4": -44.3, "LC-ωPBE-D3(BJ)": -47.0, "CCSD(T)": -40.5, "ωB97M-V in C-PCM": -35.9}, {"member": "HCl", "ωB97M-V": -78.4, "PBE0-D3(BJ)": -82.0, "r²SCAN-D4": -76.8, "LC-ωPBE-D3(BJ)": -75.3, "CCSD(T)": -72.9, "ωB97M-V in C-PCM": -72.4}, {"member": "H₂O₂, keeping its O–O bond", "ωB97M-V": -0.1, "PBE0-D3(BJ)": 2.1, "r²SCAN-D4": -1.0, "LC-ωPBE-D3(BJ)": 2.9, "CCSD(T)": 4.2, "ωB97M-V in C-PCM": 3.7}], "agreement": {"margin": 4.0, "all methods": {"on_each_member's_sign": {"agree": 3, "disagree": 0, "too_close_to_tell": 2}, "on_each_pair's_order": {"agree": 8, "disagree": 0, "too_close_to_tell": 2}}, "PBE0-D3(BJ) against ωB97M-V": {"on_each_member's_sign": {"agree": 4, "disagree": 0, "too_close_to_tell": 1}, "on_each_pair's_order": {"agree": 9, "disagree": 0, "too_close_to_tell": 1}, "mean_difference": -0.02, "mean_absolute_difference_as_percent_of_the_mean_size": 7.2, "mean_absolute_difference_in_changes_between_members_as_percent_of_their_mean_size": 8.7}, "r²SCAN-D4 against ωB97M-V": {"on_each_member's_sign": {"agree": 4, "disagree": 0, "too_close_to_tell": 1}, "on_each_pair's_order": {"agree": 9, "disagree": 0, "too_close_to_tell": 1}, "mean_difference": 0.62, "mean_absolute_difference_as_percent_of_the_mean_size": 2.9, "mean_absolute_difference_in_changes_between_members_as_percent_of_their_mean_size": 3.9}, "LC-ωPBE-D3(BJ) against ωB97M-V": {"on_each_member's_sign": {"agree": 4, "disagree": 0, "too_close_to_tell": 1}, "on_each_pair's_order": {"agree": 9, "disagree": 0, "too_close_to_tell": 1}, "mean_difference": 1.0, "mean_absolute_difference_as_percent_of_the_mean_size": 5.2, "mean_absolute_difference_in_changes_between_members_as_percent_of_their_mean_size": 6.7}, "CCSD(T) against ωB97M-V": {"on_each_member's_sign": {"agree": 3, "disagree": 0, "too_close_to_tell": 2}, "on_each_pair's_order": {"agree": 9, "disagree": 0, "too_close_to_tell": 1}, "mean_difference": 5.56, "mean_absolute_difference_as_percent_of_the_mean_size": 15.4, "mean_absolute_difference_in_changes_between_members_as_percent_of_their_mean_size": 5.0}, "ωB97M-V in C-PCM against ωB97M-V": {"on_each_member's_sign": {"agree": 3, "disagree": 0, "too_close_to_tell": 2}, "on_each_pair's_order": {"agree": 10, "disagree": 0}, "mean_difference": 5.5, "mean_absolute_difference_as_percent_of_the_mean_size": 15.2, "mean_absolute_difference_in_changes_between_members_as_percent_of_their_mean_size": 6.7}}}]}